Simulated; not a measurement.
{"formula": "Sr(OH)2", "space_group": "Pnma", "property": "relaxed structure and ground state", "method": {"name": "B3LYP", "program": "dft", "in_general": "The crystal is relaxed with density functional theory in a plane-wave PAW code, using B3LYP, a hybrid functional that was fitted to molecules, with a fifth of exact exchange, with spin. DFT starts from a learned potential's guess (PET-MAD or PET-OMat) where that lies near the starting structure, and from the starting structure too where the guess goes far. A few collinear magnetic orders are tried wherever a moment survives, and the relaxation keeps the starting symmetry unless such an order lowers it. All this is at 0 K, for perfectly ordered crystals, without zero-point energy, spin–orbit coupling, a Hubbard U or long-range dispersion forces. Here r²SCAN relaxes each crystal first and searches its magnetic orders. B3LYP then relaxes it again on a coarser k-mesh, and its energy is corrected to the usual mesh by the change that r²SCAN shows between the two. In HSE06, where we tested it, that leaves an error of about 2 meV per atom in an insulator, and up to 20 in a metal. Where both functionals give a crystal no moments and a gap of over 0.15 eV, and r²SCAN shows that the coarser mesh displaces its structure, that is corrected in the same way."}, "structure": {"cell": {"a": 10.186, "b": 3.968, "c": 6.138}, "sites": [["Sr", "4c", 0.1583, 0.25, 0.0932], ["O", "4c", 0.3631, 0.25, 0.8614], ["O", "4c", 0.4003, 0.25, 0.3471], ["H", "4c", 0.4075, 0.25, 0.1904], ["H", "4c", 0.4572, 0.25, 0.8704]], "relaxed_in": "B3LYP", "starting_structure": "a calculated one from the Materials Project", "before_relaxation": {"space_group": "Pnma", "cell": {"a": 9.838, "b": 3.913, "c": 6.011}, "sites": [["Sr", "4c", 0.1595, 0.25, 0.1024], ["O", "4c", 0.3752, 0.25, 0.8731], ["O", "4c", 0.3937, 0.25, 0.3457], ["H", "4c", 0.4079, 0.25, 0.1849], ["H", "4c", 0.4735, 0.25, 0.8713]]}}, "values": {"volume_Å3_per_atom": 12.41, "density_g_per_cm3": 3.26, "formation_energy_eV_per_atom": -1.964, "band_gap_eV": 5.99, "least_direct_gap_eV": 6.12, "magnetic_order": "none"}, "notes_on_the_results": {"notes": ["Relaxed Sr(OH)₂: space group Pnma, 20 atoms in the primitive cell, 12.41 Å³ per atom, 3.26 g/cm³", "Neighbours: Sr has 7 O at 2.52 to 2.92 Å. O1 has 1 H at 0.96 Å and 3 Sr (1 at 2.52 and 2 at 2.59 Å). O2 has 1 H at 0.96 Å and 4 Sr (2 at 2.56, 1 at 2.65 and 1 at 2.92 Å). H1 has 1 O at 0.96 Å, and faces 1 O at 2.07 Å (O–H···O 163°). H2 has 1 O at 0.96 Å, and faces 2 O at 2.80 Å (O–H···O 119°, beyond van der Waals contact). The shortest Sr–Sr distance is 3.96 Å.", "Formation energy: −1.964 eV per atom, from fcc Sr (space group Fm-3m), O₂ molecules and H₂ molecules.", "Magnetism: no moments.", "r²SCAN had relaxed the crystal to 11.63 Å³ per atom.", "Band gap (B3LYP): 5.99 eV, indirect, from the zone-boundary point k = (0, 0, 0.5) to Γ. The least direct gap is 6.12 eV, at Γ. On this structure r²SCAN's gap is 4.53 eV, and its least direct gap is 4.67 eV. Here k is in the reciprocal axes of the conventional cell."]}, "run_times": {"this_calculation": ["r²SCAN single point, 4 runs (20 atoms): from 4 s (18 k-points) to 22 s (168 k-points) on 4 vCPUs, summing to 47 s.", "r²SCAN relaxation (20 atoms, 40 k-points, 6 steps): 13 s on 4 vCPUs (AMD EPYC).", "B3LYP relaxation (20 atoms, 18 k-points, 7 steps): 31 s on 16 vCPUs (Intel Xeon).", "r²SCAN single point with band energies (20 atoms, 40 k-points, bands at 78 k-points): 9 s on 16 vCPUs (Intel Xeon).", "r²SCAN single point with band energies, 2 runs (20 atoms, 40 k-points): 5 s (bands at 7 k-points) and 6 s (bands at 15 k-points) on 4 vCPUs (AMD EPYC).", "B3LYP single point with band energies (20 atoms, 30 k-points, bands at 1 k-point): 16 s on 16 vCPUs (Intel Xeon).", "Together these used 20 vCPU-minutes."]}}